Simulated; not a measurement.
{"material": "amorphous SiO₂/largely crystalline HfO₂ with an oxide layer of 50% Ac and 50% P", "family": "dipole layers between amorphous silica and largely crystalline hafnia", "design": {"dopant": "P", "codopant": "Ac", "share": 50}, "added_cations_1e14_per_cm2": {"Ac": 3.63, "P": 3.63}, "method": "Learned potentials made this structure. NEP89 quenched the two films, and PET-MAD relaxed them, and then, with every mass set to 25 u, melted the middle of the stack at 5000 K, held it at 3200 K for 4.5 ps, cooled it to 1400 K in 9 ps and then to 100 K, and relaxed it. r²SCAN at 500 eV (PAW, Γ point, dipole correction) then relaxed it for up to 12 steps, towards 0.12 eV/Å. Atoms tagged 0 stayed where the potentials put them, and those tagged 2 moved as one body. The undoped stacks' and crystalline oxides' values were calculated beforehand in the DFT code, with the same PAW files. A threshold shift is the vacuum step of a blank, which is the same stack with a layer of HfO₂, less this stack's. In trials with P alone, no chain of bonds joined the silica to the hafnia in 3 of 16 cells. The shift of such a cell is that of two separate faces with the oxide between them, and not of a bonded gate stack.", "check_against_measurements": "This method missed its check: for six elements, differences between mean shifts were 0.32 V off, where 0.25 was allowed and predicting no change gives 0.44. That supports a large change's direction, and not its size. The other quantities are unchecked. No measured shift was compared for Ac. No measured shift was compared for P.", "limits": "There is no silicon channel, gate metal or fixed charge, and the layer was put at the interface by hand. The potentials have no explicit long-range electrostatics. PET-MAD's energies favour large dipoles more than r²SCAN's do, so it probably exaggerates differences between layers. The slab's free faces can set its gap. The melt's height is fixed by an assumed volume for each oxide, which the added thickness mostly repeats.", "note": "This is one small glass. Its step scatters from glass to glass by 0.6 to 1.2 V, depending on the layer, so only the mean of many is a prediction. A state's shares are as the DFT code divides it among the atoms, and another division would give other shares.", "zero_of_the_shifts": "The blank only adds HfO₂ to HfO₂, which should shift nothing, yet its vacuum step lies 0.26 ± 0.05 V from that of the stack with no layer, for an unknown cause. So the zero of these shifts is unsure by about that much, and those from the blank were mostly more negative than the measured ones.", "threshold_shift_of_all_cells_V": {"mean": -0.328, "standard_error": 0.091, "cells": 127, "mean_from_the_stack_with_no_layer": -0.067}, "r2SCAN": {"vacuum_step_hafnia_less_silica_eV": -0.595, "slab_gap_eV": 4.067, "highest_filled_state_shares": {"O": 0.96, "Si": 0.0, "Hf": 0.04, "P": 0.0, "Ac": 0.0}, "lowest_empty_state_shares": {"O": 0.44, "Si": 0.0, "Hf": 0.54, "P": 0.0, "Ac": 0.01}, "threshold_shift_V": -0.46, "largest_force_left_eV_per_angstrom": 0.229, "dopants": {"Ac": {"effective_coordination_number": 6.7, "oxygen_bond_angstrom": 2.63, "share_of_its_oxygens_on_Si": 0.26, "share_of_its_oxygens_on_Hf": 0.63}, "P": {"effective_coordination_number": 3.9, "oxygen_bond_angstrom": 1.538, "share_of_its_oxygens_on_Si": 0.13, "share_of_its_oxygens_on_Hf": 0.47}}, "Si_O_Si_bridges": 44, "oxygens_on_one_Si": 8, "O_O_bonds": 0}, "structure_from_the_learned_potentials": {"cell_angstrom": [10.5, 10.5, 30.0], "elements": "O Si O O O Si Si Si Si O O Si O O Si O O Si O O O Si O O O O O Si Si Si O O O O O Si O Si O Si O O O Si Si O O O Si Si O O Si O Si O O O O O O Si O O Si O O O O O O Si Hf O O Hf O Hf O Hf O O Hf O Hf O O O O O Hf Hf Hf O O Hf O O O Hf O Hf O Hf O O O O Hf Hf Hf Hf O Hf O O O Hf O O O O O Hf O Hf O O O O Hf O O O O Hf O O O O O Hf O O O O P O O Ac Ac O Ac O O Ac O O O P P O P O O O O O", "tags": "000101101000011110101101111000110100010111000001100111101000011001010111222211211122221111112221221122221111221112222112212122111112211121222211111111111111111111111111", "positions_angstrom": [[9.705, 2.914, 5.196], [5.353, 4.503, 6.607], [2.316, 9.972, 5.721], [6.193, 3.361, 10.415], [0.91, 6.389, 7.536], [9.09, 6.208, 12.078], [7.244, 9.997, 13.618], [0.956, 6.766, 5.937], [1.6, 7.042, 12.808], [6.154, 0.969, 7.802], [7.594, 1.298, 5.634], [10.492, 2.656, 8.346], [0.578, 3.699, 7.251], [6.906, 8.492, 9.873], [4.723, 2.712, 10.739], [1.542, 7.408, 9.827], [2.438, 9.975, 9.935], [9.18, 1.547, 5.973], [5.235, 10.245, 10.103], [6.654, 5.392, 6.227], [1.231, 3.508, 11.558], [1.429, 8.835, 10.567], [1.204, 1.643, 8.724], [0.051, 1.187, 14.609], [7.796, 6.382, 13.048], [4.592, 1.96, 12.19], [9.3, 4.636, 11.8], [7.882, 5.614, 7.233], [3.874, 9.891, 6.257], [2.011, 6.292, 8.722], [0.0, 6.718, 12.778], [6.448, 5.998, 10.06], [5.508, 2.968, 6.09], [2.371, 5.904, 11.888], [10.183, 0.298, 5.623], [0.75, 9.684, 6.186], [4.953, 0.424, 5.555], [7.609, 7.117, 9.565], [9.308, 1.839, 7.571], [2.306, 4.549, 11.009], [0.128, 9.807, 10.22], [3.85, 4.077, 10.942], [0.666, 5.363, 5.114], [6.073, 1.426, 6.237], [3.725, 6.947, 6.42], [9.153, 5.271, 6.388], [5.13, 4.514, 8.228], [1.975, 4.878, 9.456], [10.122, 3.352, 11.331], [10.303, 4.247, 5.93], [4.221, 5.457, 5.962], [9.881, 3.17, 9.743], [1.131, 0.077, 9.11], [4.967, 8.214, 11.894], [6.331, 4.548, 9.328], [3.804, 10.355, 7.821], [9.658, 2.134, 12.266], [2.442, 7.147, 5.484], [4.506, 8.368, 6.182], [0.769, 9.697, 7.819], [0.193, 8.203, 5.72], [5.965, 9.143, 11.026], [7.951, 0.918, 13.812], [7.91, 7.113, 7.883], [4.909, 0.551, 8.771], [1.693, 8.567, 12.134], [7.689, 4.542, 8.454], [4.243, 1.902, 9.446], [3.37, 6.848, 8.016], [0.821, 5.648, 16.973], [8.867, 6.881, 10.583], [9.292, 1.769, 13.796], [0.95, 6.601, 24.447], [0.941, 2.599, 22.879], [0.949, 5.124, 23.063], [4.447, 1.347, 24.46], [2.234, 1.504, 20.396], [4.621, 9.677, 20.184], [2.699, 5.45, 24.88], [1.136, 10.309, 20.158], [3.583, 6.062, 17.649], [4.463, 1.717, 14.647], [6.197, 4.01, 23.353], [6.199, 0.199, 24.886], [0.946, 1.344, 24.459], [7.945, 10.378, 23.065], [0.913, 0.285, 18.105], [5.141, 1.127, 19.948], [3.589, 10.108, 18.502], [5.728, 6.622, 15.108], [4.272, 2.773, 20.676], [7.706, 7.299, 14.95], [7.948, 6.6, 24.45], [4.444, 7.848, 22.872], [0.947, 10.379, 23.058], [7.794, 4.662, 20.698], [2.696, 2.641, 24.834], [7.943, 2.6, 22.874], [8.792, 3.083, 14.703], [5.034, 7.209, 16.982], [6.2, 7.89, 24.827], [7.947, 1.349, 24.458], [4.448, 10.375, 23.071], [2.697, 4.008, 23.358], [10.026, 1.282, 20.498], [2.818, 9.47, 21.157], [3.805, 8.556, 16.285], [9.551, 7.047, 18.112], [6.197, 9.262, 23.355], [9.696, 9.265, 23.344], [7.549, 7.846, 18.701], [0.881, 1.467, 16.424], [9.64, 2.486, 16.968], [4.448, 6.595, 24.455], [2.691, 7.893, 24.825], [9.69, 2.644, 24.836], [7.943, 7.85, 22.865], [2.366, 4.531, 17.87], [1.044, 4.466, 19.38], [9.698, 5.455, 24.877], [4.447, 5.124, 23.064], [7.238, 1.874, 16.443], [9.698, 7.895, 24.815], [0.893, 2.95, 20.744], [4.444, 2.596, 22.874], [2.696, 9.261, 23.35], [8.164, 9.681, 19.049], [2.648, 3.876, 21.326], [5.514, 8.194, 18.916], [6.448, 9.626, 21.192], [2.158, 9.18, 17.385], [9.699, 0.2, 24.875], [6.198, 5.449, 24.878], [9.838, 9.271, 21.161], [9.649, 4.146, 21.222], [8.317, 0.012, 20.759], [2.693, 0.198, 24.878], [8.172, 6.51, 20.237], [7.947, 5.127, 23.062], [0.95, 7.849, 22.861], [6.194, 2.641, 24.829], [9.696, 4.012, 23.359], [5.994, 3.942, 21.196], [0.664, 8.096, 16.461], [3.504, 3.846, 13.613], [5.893, 9.707, 14.443], [10.379, 6.827, 16.802], [2.324, 0.131, 15.912], [2.634, 7.225, 14.006], [3.641, 9.559, 13.995], [0.274, 6.78, 20.482], [1.349, 8.454, 19.204], [4.604, 1.586, 17.14], [5.554, 3.81, 17.147], [8.337, 8.9, 14.101], [4.987, 5.872, 12.938], [7.935, 4.319, 16.591], [2.232, 2.878, 16.698], [5.932, 3.604, 13.562], [8.367, 2.811, 16.182], [6.793, 4.422, 17.693], [6.575, 5.889, 18.024], [4.628, 2.824, 13.603], [7.121, 8.036, 16.773], [6.96, 9.92, 12.026], [3.73, 3.367, 18.882], [7.447, 3.75, 18.924], [9.389, 6.524, 15.668]]}, "structure_after_r2SCAN": {"cell_angstrom": [10.5, 10.5, 30.0], "elements": "O Si O O O Si Si Si Si O O Si O O Si O O Si O O O Si O O O O O Si Si Si O O O O O Si O Si O Si O O O Si Si O O O Si Si O O Si O Si O O O O O O Si O O Si O O O O O O Si Hf O O Hf O Hf O Hf O O Hf O Hf O O O O O Hf Hf Hf O O Hf O O O Hf O Hf O Hf O O O O Hf Hf Hf Hf O Hf O O O Hf O O O O O Hf O Hf O O O O Hf O O O O Hf O O O O O Hf O O O O P O O Ac Ac O Ac O O Ac O O O P P O P O O O O O", "tags": "000101101000011110101101111000110100010111000001100111101000011001010111222211211122221111112221221122221111221112222112212122111112211121222211111111111111111111111111", "positions_angstrom": [[9.705, 2.914, 5.196], [5.353, 4.503, 6.607], [2.316, 9.972, 5.721], [6.262, 3.353, 10.369], [0.91, 6.389, 7.536], [9.27, 6.238, 12.07], [7.654, 10.076, 13.402], [0.956, 6.766, 5.937], [1.817, 7.079, 12.801], [6.154, 0.969, 7.802], [7.594, 1.298, 5.634], [10.492, 2.656, 8.346], [0.578, 3.699, 7.251], [7.154, 8.535, 9.949], [4.814, 2.696, 10.74], [1.553, 7.409, 9.828], [2.48, 9.975, 9.885], [9.18, 1.547, 5.973], [5.286, 10.156, 10.019], [6.654, 5.392, 6.227], [1.349, 3.556, 11.556], [1.501, 8.842, 10.576], [1.204, 1.643, 8.724], [0.32, 1.31, 14.563], [7.991, 6.489, 13.034], [4.749, 1.903, 12.161], [9.425, 4.646, 11.86], [7.882, 5.614, 7.233], [3.874, 9.891, 6.257], [2.011, 6.292, 8.722], [0.22, 6.731, 12.693], [6.486, 6.035, 10.047], [5.508, 2.968, 6.09], [2.581, 5.935, 11.868], [10.183, 0.298, 5.623], [0.75, 9.684, 6.186], [4.953, 0.424, 5.555], [7.71, 7.109, 9.578], [9.308, 1.839, 7.571], [2.432, 4.585, 11.004], [0.184, 9.805, 10.256], [3.952, 4.054, 10.973], [0.666, 5.363, 5.114], [6.073, 1.426, 6.237], [3.725, 6.947, 6.42], [9.153, 5.271, 6.388], [5.13, 4.514, 8.228], [2.066, 4.88, 9.45], [10.24, 3.389, 11.329], [10.303, 4.247, 5.93], [4.221, 5.457, 5.962], [9.946, 3.23, 9.741], [1.145, 0.071, 9.114], [5.234, 8.284, 11.939], [6.34, 4.576, 9.326], [3.804, 10.355, 7.821], [9.824, 2.126, 12.22], [2.442, 7.147, 5.484], [4.506, 8.368, 6.182], [0.769, 9.697, 7.819], [0.193, 8.203, 5.72], [6.149, 9.226, 11.009], [8.176, 1.009, 13.858], [7.91, 7.113, 7.883], [4.909, 0.551, 8.771], [1.903, 8.592, 12.112], [7.689, 4.542, 8.454], [4.27, 1.882, 9.474], [3.37, 6.848, 8.016], [1.094, 5.85, 16.767], [9.001, 6.796, 10.526], [9.528, 1.853, 13.787], [1.362, 6.962, 24.322], [1.354, 2.96, 22.754], [1.362, 5.486, 22.938], [4.86, 1.708, 24.334], [2.628, 1.839, 20.261], [5.021, 9.978, 20.081], [3.112, 5.812, 24.754], [1.542, 10.627, 20.037], [3.896, 6.335, 17.54], [4.979, 1.609, 14.582], [6.609, 4.372, 23.228], [6.612, 0.56, 24.76], [1.358, 1.705, 24.333], [8.358, 10.739, 22.939], [1.314, 0.56, 17.998], [5.498, 1.458, 19.836], [3.986, 10.364, 18.412], [6.042, 6.766, 15.103], [4.663, 3.142, 20.543], [7.926, 7.693, 14.777], [8.36, 6.961, 24.324], [4.856, 8.209, 22.746], [1.36, 10.74, 22.932], [8.195, 4.968, 20.566], [3.109, 3.002, 24.708], [8.355, 2.962, 22.748], [9.09, 3.221, 14.636], [5.416, 7.427, 16.942], [6.612, 8.251, 24.702], [8.359, 1.71, 24.332], [4.861, 10.736, 22.945], [3.11, 4.37, 23.232], [10.422, 1.613, 20.374], [3.224, 9.818, 21.054], [4.219, 8.797, 16.227], [9.938, 7.328, 17.99], [6.61, 9.623, 23.23], [10.109, 9.626, 23.218], [7.964, 8.143, 18.583], [1.278, 1.668, 16.297], [10.081, 2.747, 16.885], [4.86, 6.956, 24.329], [3.104, 8.254, 24.699], [10.102, 3.006, 24.71], [8.356, 8.211, 22.739], [2.688, 4.791, 17.689], [1.452, 4.762, 19.24], [10.111, 5.817, 24.752], [4.859, 5.485, 22.939], [7.657, 2.127, 16.502], [10.11, 8.257, 24.689], [1.29, 3.265, 20.617], [4.856, 2.958, 22.749], [3.108, 9.622, 23.224], [8.566, 9.993, 18.915], [3.046, 4.223, 21.204], [5.925, 8.453, 18.854], [6.859, 9.98, 21.074], [2.55, 9.426, 17.285], [10.111, 0.562, 24.75], [6.61, 5.81, 24.752], [10.246, 9.603, 21.037], [10.057, 4.481, 21.098], [8.734, 0.334, 20.611], [3.105, 0.56, 24.753], [8.569, 6.807, 20.134], [8.359, 5.489, 22.936], [1.362, 8.211, 22.735], [6.607, 3.003, 24.703], [10.108, 4.374, 23.233], [6.382, 4.305, 21.083], [1.094, 8.312, 16.364], [3.819, 3.737, 13.745], [6.501, 9.398, 14.336], [10.709, 7.089, 16.646], [2.665, 0.307, 15.771], [2.875, 7.245, 13.982], [4.046, 9.613, 13.934], [0.684, 7.072, 20.37], [1.754, 8.767, 19.118], [5.022, 1.87, 17.14], [5.962, 4.148, 16.963], [8.856, 9.021, 13.615], [5.198, 5.86, 13.02], [8.384, 4.567, 16.517], [2.617, 3.086, 16.604], [6.23, 3.567, 13.371], [8.778, 3.044, 16.153], [7.203, 4.695, 17.574], [7.008, 6.159, 17.94], [4.964, 2.755, 13.567], [7.488, 8.315, 16.683], [7.049, 10.225, 11.91], [4.138, 3.717, 18.747], [7.802, 4.004, 18.825], [9.669, 6.939, 15.533]]}, "run_times": ["melt and quench of 2 cells with the learned potential PET-MAD, 64 runs (168 atoms): 2,144 to 7,727 s each on 4 vCPUs (AMD EPYC, Intel Xeon).", "r²SCAN relaxation, 127 runs (168 atoms): 392 to 2,006 s each on 16 vCPUs (AMD EPYC, Intel Xeon).", "HSE06 single point, 4 runs (168 atoms): 931 to 1,715 s each on 16 vCPUs (AMD EPYC, Intel Xeon)."]}